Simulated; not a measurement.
{"formula": "NaVTeO5", "space_group": "P2_1/c", "property": "orbital make-up of the electronic states", "method": {"name": "r²SCAN, with Löwdin's projections of the states", "program": "our DFT code", "known_error": "In our tests on 61 crystals, our DFT code and VASP agreed within 0.05 eV on a centre and 1 point on a share nine times in ten, but another choice of orbitals often changes a share by 10 to 60% of itself, and typically moves a centre by 0.1 eV, or by 0.3 for an early metal's d and 0.7 for a metal's p."}, "notes": ["Our DFT code projects the states on free atoms' orbitals, made orthogonal by Löwdin's method, and our own script averages over energy, so counts and shares are approximate.", "A shell's centre is the mean energy of the middle 80% of its filled states, over all its element's atoms, and its marks are the means around their 10% and 90% points. Its count includes its share of the bonds, so a formally empty shell has one too.", "What a shell has below the lowest energy that is counted, as in the 2s bands of N, O and F, is left out, so its count can be short.", "Energies are from the valence-band top, and states are counted down to −12 eV, or −17 for Te 5s. A shell may have gaps between its marks, so its centre is a mean and needn't be a level. Weight in a distant band can pull a mark far out, and the centre too.", "The shares of the highest filled and the lowest empty state are means over any states that are degenerate with them. Those within 0.3 eV can differ, since a flatter band nearby can outweigh that state.", "The rest of the states lies in shells that aren't named, such as most elements' outer s, or in no orbital, as between the atoms. Most metals' empty p shells aren't projected on, so their neighbours' counts and shares take in part of that weight.", "These states are calculated without spin–orbit coupling, which would split Te 5p.", "The remaining notes are on the crystal's structure and ground state.", "In a chromate or an alkali metal's vanadate, the gap in r²SCAN can be too wide, as four were by 15 to 23% in our tests."], "structure": {"cell": {"a": 5.823, "b": 11.458, "c": 6.817, "beta": 103.19}, "sites": [["Na", "4e", 0.1758, 0.2143, 0.1804], ["V", "4e", 0.3289, 0.6228, 0.5878], ["Te", "4e", 0.2409, 0.5617, 0.0956], ["O", "4e", 0.124, 0.0913, 0.5198], ["O", "4e", 0.1405, 0.71, 0.6661], ["O", "4e", 0.1653, 0.5561, 0.3561], ["O", "4e", 0.4362, 0.5154, 0.7735], ["O", "4e", 0.4527, 0.2004, 0.9579]], "relaxed_in": "r²SCAN", "starting_structure": "a measured one from the Crystallography Open Database"}, "values": {"filled_shells": {"V 3d": {"electrons_per_atom": 3.0, "centre_eV": -3.16, "lower_mark_eV": -4.8, "upper_mark_eV": -1.8}, "Te 5s": {"electrons_per_atom": 1.4, "centre_eV": -8.02, "lower_mark_eV": -10.7, "upper_mark_eV": -0.5}, "Te 5p": {"electrons_per_atom": 1.8, "centre_eV": -4.4, "lower_mark_eV": -5.9, "upper_mark_eV": -0.8}, "O 2p": {"electrons_per_atom": 4.9, "centre_eV": -2.45, "lower_mark_eV": -5.1, "upper_mark_eV": -0.8}}, "shares_within_0.3_eV_of_the_valence_band_top_percent": {"O 2p": 68, "Te 5s": 13, "Te 5p": 13, "V 3d": 4, "the rest": 3}, "shares_within_0.3_eV_of_the_conduction_band_bottom_percent": {"V 3d": 62, "O 2p": 22, "Te 5p": 10, "the rest": 5}, "shares_of_the_highest_filled_state_percent": {"O 2p": 69, "Te 5s": 13, "Te 5p": 12, "V 3d": 3, "the rest": 3}, "shares_of_the_lowest_empty_state_percent": {"V 3d": 63, "O 2p": 19, "Te 5p": 13, "the rest": 4}}, "ground_state": {"method": "r²SCAN", "program": "our DFT code", "energy_above_hull_meV_per_atom": 0, "magnetic_order": "none"}, "run_times": {"this_property": ["Our DFT code, r²SCAN single point with density of states (32 atoms, 60 k-points, 450-point k-mesh for the density of states): 90 s on 16 vCPUs (AMD EPYC)."]}}